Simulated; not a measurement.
{"formula": "CdZnGe2P4", "space_group": "I-4", "property": "second-order optical susceptibility", "method": {"name": "r²SCAN perturbation theory to third order, for the electrons at low frequency with the ions held", "program": "The DFT code, with our own scripts for the figures over directions", "known_error": "In our tests on CdTe, ZnGeP₂, GaAs and ZnO, whose gaps in r²SCAN are under 1.5 eV, the largest entries were 1.2, 1.2, 1.35 and 3.2 times those measured with infrared light (ZnO's by Zu et al., arXiv:2304.14532), and a smaller entry was far rougher."}, "notes": ["The response has local fields but no excitons, and keeps r²SCAN's own gap, which is about 1.4 eV on its k-mesh, though a mesh can miss the band edges.", "d is half of χ⁽²⁾, in Voigt's notation with x, y and z along a, b and c. Symmetry, and Kleinman's at low frequency, gives the entries that aren't listed, and all change sign in the inverted crystal.", "A powder's d is Kurtz and Perry's root mean square over orientations, which ignores phase matching. The largest d is a size, without its sign.", "A direction in square brackets is a lattice vector's.", "The remaining notes are on the crystal's structure and ground state.", "The gap in r²SCAN is typically 20 to 30% too narrow, by our tests."], "structure": {"cell": {"a": 5.594, "c": 10.817}, "sites": [["Cd", "2a", 0, 0, 0], ["Zn", "2c", 0, 0.5, 0.25], ["Ge", "2b", 0, 0, 0.5], ["Ge", "2d", 0, 0.5, 0.75], ["P", "8g", 0.2311, 0.2379, 0.6302]], "relaxed_in": "r²SCAN", "starting_structure": "a calculated one from the Open Quantum Materials Database"}, "values": {"powder_d_pm_per_V": 93.8, "largest_d_with_pump_and_harmonic_polarised_alike_pm_per_V": 128, "light_polarised_for_that_d": "along [221]", "d_pm_per_V": {"d14": 111, "d31": 3.44}, "refractive_indices_for_light_polarised": {"across c": 3.272, "along c": 3.316}, "miller_ratio_pm_per_V": 0.1}, "ground_state": {"method": "r²SCAN", "program": "dft", "energy_above_hull_meV_per_atom": 12, "magnetic_order": "none"}, "notes_on_the_results": {"notes": ["Miller's ratio is the powder's d over the cube of the mean linear susceptibility. The run bounds its own numerical error at 0.12 pm/V in an entry of d."]}, "run_times": {"this_property": ["r²SCAN DFPT Raman tensors and χ⁽²⁾ with their ground state (8 atoms, 4×4×4 k-mesh, 9×9×9 k-mesh for the density and further k-points of its own for the field's response): 9.4 min on 16 vCPUs (AMD EPYC)."]}}